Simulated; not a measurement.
{"material": "amorphous Hf₈₃La₁₀Sc₇ oxide", "family": "amorphous high-κ oxides", "design": {"base": "Hf", "second": "Sc", "second_percent": 7, "third": "La", "third_percent": 10, "fourth": null, "fourth_percent": 0, "nitrogen": 0}, "nominal_atomic_percent": {"Hf": 28.47, "La": 3.43, "O": 65.69, "Sc": 2.4}, "method": "One cell of this glass, which learned potentials quenched from the melt and DFT then relaxed. One cell's values scatter about the glass's. Springs kept the hot anions from pairing. So fast a quench leaves more disorder than a real glass has, and the composition may really crystallise or unmix. VASP then calculated the cells in r²SCAN+rVV10 at one k-point, without spin. A cell counts as relaxed if no force is over 0.15 eV/Å. A learned potential proposes how the ions follow a strain or a field, and directions in which it slides are pinned. That can leave one cell's modulus a fifth too high. The moduli are Voigt's averages, an upper bound. Neighbours are counted within 1.32 times the cation's usual distance to its three nearest anions, and their means are over the cations. The mean bond length averages each kind of bond's median. The formation energy is from the elements' crystals and molecules, whose runs had their own cutoff and k-meshes, with no correction. The electrons' responses are plain r²SCAN's. The spectrum is of independent electrons on a finer mesh, with the empty bands raised by HSE06's shift. Tauc's line is fitted where α is 30,000 to 200,000 per cm, and no gap is given where it ends well below the cells' lowest transitions. The index is at 633 nm, from ε∞ in a finite field, with that spectrum's dispersion.", "check_against_measurements": {"summary": "Against measurements on dense films and bulk glasses of oxides and oxynitrides, this method's mean error, and its root-mean-square error in a change, were: density 1% low and 5% (45 cases); Young's modulus 18% low and 21% (29 cases); index 1% high and 3% (34 cases); dielectric constant κ 3% low and 37% (76 cases); Tauc gap 13% low and 23% (31 cases, and 1 with no value). Over amorphous materials of all sorts, they were 1% high and 2% for 50 bond lengths, and 1% high and 13% for 53 coordination numbers. No formation energy or thermal conductivity was compared.", "properties": {"density": {"bar": "met", "least_change_taken_as_resolved": "12%"}, "Young's modulus": {"bar": "missed, with an error in a change of 21% (23% among films), against a bar of 11% and 64% for predicting no change", "least_change_taken_as_resolved": "26%"}, "refractive index": {"bar": "missed, with an error in a change of 4.1% among films, against a bar of 3.5% and 19% for predicting no change", "least_change_taken_as_resolved": "7%"}, "dielectric constant κ": {"bar": "missed, with an error in a change of 37% (45% among films), against a bar of 15% and 90% for predicting no change", "least_change_taken_as_resolved": "57%"}, "Tauc gap": {"bar": "missed, with an error in a change of 23%, against a bar of 9% and 39% for predicting no change", "least_change_taken_as_resolved": "26%"}, "mean bond length": {"bar": "missed, with an error in a change of 2.7% among films, against a bar of 2% and 22% for predicting no change", "least_change_taken_as_resolved": "4%"}, "mean coordination number": {"bar": "missed, with an error in a change of 13% (15% among films), against a bar of 10% and 69% for predicting no change", "least_change_taken_as_resolved": "17%"}}}, "atoms_in_the_cell": {"Hf": 29, "La": 3, "O": 67, "Sc": 3}, "density_g_per_cm3": 8.601, "youngs_modulus_gpa": 151.824, "mean_coordination": 6.457, "mean_bond_length_angstrom": 2.142, "formation_energy_ev_per_atom": -3.764, "static_dielectric_constant": 18.272, "refractive_index": 2.066, "tauc_gap_ev": 5.61, "bulk_modulus_gpa": 140.223, "shear_modulus_gpa": 57.529, "electronic_dielectric_constant": 4.15, "hse06_gap_between_levels_at_gamma_ev": 5.409, "failures": [], "structure_from_the_learned_potential": {"cubic_cell_side_angstrom": 10.966, "positions_angstrom": {"Hf": [[4.194, 6.609, 10.043], [4.316, 1.025, 7.264], [8.171, 1.306, 7.53], [10.563, 3.495, 7.112], [4.974, 6.992, 6.943], [1.16, 7.897, 4.375], [7.122, 4.058, 2.011], [3.486, 3.953, 6.259], [7.524, 8.767, 5.572], [10.069, 9.385, 7.591], [1.358, 6.319, 7.339], [8.572, 6.417, 7.722], [9.365, 3.949, 10.22], [6.263, 7.085, 2.865], [9.686, 5.681, 4.459], [2.367, 9.385, 7.829], [5.844, 9.506, 0.64], [5.28, 1.569, 1.94], [0.424, 6.016, 1.507], [7.869, 7.357, 10.784], [3.475, 4.949, 2.466], [10.836, 8.611, 10.427], [0.314, 0.927, 9.272], [7.362, 3.683, 5.494], [4.5, 9.805, 4.437], [9.303, 8.631, 2.644], [3.016, 10.912, 10.685], [2.957, 8.308, 1.794], [0.325, 0.169, 2.141]], "La": [[5.914, 3.598, 9.21], [8.451, 0.665, 0.348], [2.088, 3.927, 10.006]], "O": [[7.289, 5.937, 1.324], [3.29, 5.983, 6.397], [10.896, 3.025, 9.223], [0.638, 8.037, 8.478], [3.622, 10.816, 8.685], [10.216, 1.515, 7.451], [6.525, 2.429, 3.324], [8.348, 10.253, 6.967], [9.407, 7.895, 6.362], [9.726, 7.323, 0.762], [1.427, 9.97, 9.825], [10.829, 1.123, 0.313], [5.922, 7.599, 10.536], [7.926, 1.732, 5.532], [0.754, 10.53, 7.383], [8.289, 2.145, 9.52], [5.536, 4.122, 6.088], [10.841, 5.113, 10.772], [0.194, 9.529, 3.475], [1.554, 4.123, 7.144], [3.946, 8.037, 8.228], [4.169, 0.55, 3.407], [1.777, 8.156, 6.279], [2.125, 1.578, 9.949], [5.52, 5.193, 3.028], [3.353, 1.946, 5.718], [2.392, 6.07, 9.117], [2.148, 10.459, 1.518], [10.205, 3.642, 5.171], [3.84, 8.966, 0.023], [10.034, 9.779, 1.102], [7.424, 8.39, 1.68], [1.314, 7.77, 0.642], [5.343, 5.785, 8.455], [9.894, 10.356, 9.386], [4.909, 0.401, 0.274], [6.724, 0.043, 2.02], [0.918, 1.8, 3.211], [10.492, 7.149, 3.231], [1.948, 4.707, 1.23], [8.217, 5.518, 5.931], [6.322, 10.395, 5.086], [8.261, 4.242, 3.7], [3.916, 2.891, 8.076], [0.441, 6.185, 5.411], [6.254, 2.843, 0.65], [8.577, 9.756, 4.107], [5.554, 7.856, 4.961], [8.314, 3.464, 7.352], [7.989, 7.24, 3.946], [8.063, 5.47, 9.587], [4.328, 4.669, 10.535], [8.874, 3.392, 1.098], [2.946, 4.109, 4.269], [9.169, 7.882, 9.149], [3.696, 10.191, 6.244], [2.071, 6.654, 2.961], [6.159, 1.39, 7.812], [6.936, 7.627, 7.226], [2.797, 8.92, 3.772], [10.626, 4.743, 2.841], [10.379, 5.451, 7.83], [3.748, 2.895, 2.119], [4.026, 6.645, 1.288], [5.021, 8.768, 2.501], [9.355, 1.058, 2.748], [7.454, 9.65, 10.499]], "Sc": [[2.813, 2.103, 3.776], [10.107, 2.893, 3.25], [7.625, 0.585, 3.86]]}}, "structure_relaxed_by_dft": {"cubic_cell_side_angstrom": 10.95, "positions_angstrom": {"Hf": [[4.181, 6.615, 10.037], [4.304, 1.026, 7.261], [8.165, 1.3, 7.509], [10.542, 3.498, 7.094], [4.967, 6.966, 6.931], [1.15, 7.883, 4.375], [7.119, 4.058, 2.01], [3.474, 3.951, 6.252], [7.513, 8.747, 5.56], [10.045, 9.352, 7.58], [1.347, 6.318, 7.33], [8.548, 6.392, 7.71], [9.354, 3.938, 10.206], [6.23, 7.074, 2.861], [9.67, 5.677, 4.446], [2.378, 9.374, 7.811], [5.832, 9.487, 0.637], [5.275, 1.568, 1.934], [0.427, 6.01, 1.505], [7.853, 7.348, 10.762], [3.474, 4.935, 2.452], [10.82, 8.601, 10.408], [0.317, 0.918, 9.238], [7.34, 3.684, 5.471], [4.487, 9.791, 4.427], [9.276, 8.608, 2.631], [3.006, 10.884, 10.672], [2.943, 8.304, 1.805], [0.327, 0.168, 2.139]], "La": [[5.906, 3.592, 9.201], [8.449, 0.667, 0.361], [2.083, 3.916, 9.975]], "O": [[7.278, 5.933, 1.324], [3.276, 5.983, 6.382], [10.87, 3.015, 9.203], [0.637, 8.028, 8.462], [3.633, 10.789, 8.684], [10.207, 1.514, 7.417], [6.514, 2.434, 3.319], [8.34, 10.236, 6.95], [9.388, 7.869, 6.338], [9.702, 7.317, 0.764], [1.425, 9.939, 9.823], [10.836, 1.115, 0.32], [5.906, 7.592, 10.533], [7.917, 1.737, 5.52], [0.753, 10.523, 7.4], [8.28, 2.14, 9.493], [5.524, 4.173, 6.1], [10.811, 5.118, 10.751], [0.185, 9.504, 3.455], [1.555, 4.117, 7.144], [3.937, 8.021, 8.213], [4.171, 0.554, 3.403], [1.768, 8.146, 6.272], [2.129, 1.566, 9.902], [5.521, 5.172, 3.034], [3.363, 1.948, 5.706], [2.388, 6.067, 9.106], [2.158, 10.436, 1.535], [10.198, 3.634, 5.153], [3.82, 8.939, 0.014], [10.022, 9.762, 1.096], [7.396, 8.372, 1.684], [1.312, 7.76, 0.65], [5.334, 5.781, 8.462], [9.884, 10.336, 9.378], [4.899, 0.396, 0.275], [6.715, 0.036, 2.02], [0.917, 1.805, 3.193], [10.476, 7.134, 3.224], [1.948, 4.711, 1.218], [8.21, 5.499, 5.916], [6.311, 10.377, 5.084], [8.254, 4.238, 3.696], [3.903, 2.89, 8.07], [0.44, 6.172, 5.405], [6.253, 2.842, 0.644], [8.567, 9.736, 4.105], [5.538, 7.843, 4.944], [8.313, 3.465, 7.331], [7.973, 7.221, 3.938], [8.041, 5.452, 9.572], [4.312, 4.674, 10.556], [8.868, 3.382, 1.101], [2.951, 4.108, 4.261], [9.156, 7.865, 9.115], [3.67, 10.184, 6.233], [2.072, 6.644, 2.959], [6.154, 1.397, 7.78], [6.926, 7.6, 7.208], [2.785, 8.903, 3.785], [10.597, 4.738, 2.825], [10.363, 5.451, 7.817], [3.737, 2.887, 2.107], [4.056, 6.648, 1.319], [4.999, 8.779, 2.498], [9.342, 1.043, 2.737], [7.466, 9.611, 10.494]], "Sc": [[2.805, 2.103, 3.769], [10.099, 2.886, 3.241], [7.617, 0.575, 3.861]]}}, "run_times": ["melt and quench on the learned potential PET-MAD-S 1.6 (with VASP's single points, to correct its pressure), 6 runs (99 to 102 atoms): 5,131 to 14,437 s each on 4 vCPUs (AMD EPYC).", "r²SCAN+rVV10 relaxation in VASP, 6 runs (99 to 102 atoms): 563 to 7,114 s each on 16 vCPUs (AMD EPYC, Intel Xeon).", "r²SCAN response to a field in VASP, 4 runs (99 to 102 atoms): 2,661 to 2,906 s each on 16 vCPUs (AMD EPYC).", "r²SCAN+rVV10 force constants in VASP, 4 runs (99 to 102 atoms): 900 to 1,100 s each on 16 vCPUs (AMD EPYC).", "r²SCAN+rVV10 elastic constants in VASP, 6 runs (99 to 102 atoms): 1,417 to 2,718 s each on 16 vCPUs (AMD EPYC).", "HSE06 levels in VASP, 4 runs (99 to 102 atoms): 220 to 593 s each on 16 vCPUs (AMD EPYC, Intel Xeon).", "r²SCAN optical spectrum in VASP, 4 runs (99 to 102 atoms): 884 to 1,064 s each on 16 vCPUs (AMD EPYC, Intel Xeon)."]}